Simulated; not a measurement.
{"reaction": "Mg(iPrCp)2 → Mg(iPrCp) + iPrCp", "what": "Loss of iPrCp from bis(isopropylcyclopentadienyl)magnesium as a radical, in the gas", "ligands": {"iPrCp": "isopropylcyclopentadienyl"}, "about": "Each species is calculated as one uncharged molecule in vacuum, in its lowest form found, whatever its form in a real solid, liquid or vapour. Molecules are chosen to fill series, and some have never been made.", "series": ["Loss of iPrCp from M(iPrCp)2 as a radical, in the gas", "Loss of X from MgX2 as a radical, in the gas"], "method": {"program": "The DFT code, in Gaussian basis sets, with all electrons and scalar relativity (X2C).", "structures": "Shapes, conformers and spins were searched with the learned potential OrbMol-v2. The lowest few of each spin were then relaxed in PBE0-D3(BJ), which also gave the harmonic vibrations. That used x2c-TZVPPall on C and H, and the energies' basis on other atoms.", "energies": "Single points on those structures, each with a search for lower electronic states, in x2c-TZVPPall (quadruple zeta from K on) with added diffuse functions, and with no counterpoise correction. Open shells are unrestricted, and so is a singlet where that lowers it. Each species has the spin that is lowest in ωB97M-V, which is the main method. ωB97M(2) is a double hybrid.", "CCSD(T)": "On restricted Hartree–Fock orbitals, in x2c-TZVPPall, plus MP2's change on going to x2c-QZVPPall with added diffuse functions. Hf to Hg instead have cc-pwCVTZ-PP and cc-pwCVQZ-PP, with core potentials. The valence is correlated, with any shells just under it, and the rest is frozen. It isn't extrapolated to a complete basis.", "thermal_terms": "An ideal gas at 1 bar, of rigid rotors with PBE0-D3(BJ)'s unscaled harmonic vibrations. The entropy of modes under about 100 cm⁻¹ is damped by Grimme's formula. Only one conformer counts, so entropies and free energies of floppy molecules are rough. All the methods share these terms, and the spin–orbit shift.", "charges_and_bond_orders": "Intrinsic charges and spin populations come from the DFT code's own form of intrinsic atomic orbitals, and bond orders are Wiberg–Mayer indices in similar orbitals.", "spin_orbit_coupling": "Only degenerate radicals' first-order lowering is counted, from their PBE0 orbitals, or for a free atom from the DFT code's built-in PBE atom."}, "check_against_measurements": "This reaction counts as unchecked, as the check had too few cases like it. On 36 measured main-group bond enthalpies (nearly all to H, halogens or alkyls, and none of them to Ga or In), ωB97M-V is off by a mean of 10 kJ/mol (3.1%), and passes the marks that were set beforehand.", "check_of_the_search": "Of 139 random reactions that were searched again, with 2.5 times the effort and other random starts, 0 of 263 species and 2 of 32 saddles came out over 4 kJ/mol lower. The largest fall in a barrier was 41 kJ/mol (13%). The reaction enthalpies moved by a mean of 0.1 kJ/mol (0.04%). That leaves out 1 whose repeat hadn't ended.", "products_less_reactants": {"enthalpy_at_298_K_kJ_per_mol": {"ωB97M-V": 344.8, "PBE0-D3(BJ)": 323.3, "r²SCAN-D4": 317.8, "ωB97M(2)": 330.8, "CCSD(T)": 340.0}, "agreement": "The 5 values agree on its sign. They span 27 kJ/mol, or 8% of ωB97M-V's.", "its_parts_kJ_per_mol": {"ωB97M-V electronic energy": 355.4, "spin–orbit shift": 0.0, "PBE0-D3(BJ) zero-point energy": -11.0, "heating to 298 K": 0.5}, "PBE0-D3(BJ)_entropy_at_298_K_J_per_mol_K": 219, "ωB97M-V_Gibbs_energy_at_1_bar_kJ_per_mol": {"298 K": 280, "500 K": 233, "700 K": 186}, "D3(BJ)_dispersion's_part_of_PBE0's_value_kJ_per_mol": 23.3}, "the_broken_bond_in_PBE0-D3(BJ)": {"ligand": "iPrCp", "binds": "by 5 of its 5 possible donor atoms", "distances_Å": {"Mg–C": [2.314, 2.317, 2.318, 2.322, 2.337]}, "sum_of_those_bonds'_orders": 0.31, "ligand's_intrinsic_charge_e": -0.89, "ligand's_Bader_charge_e": -0.85, "electronic_energy_to_part_the_unrelaxed_fragments_kJ_per_mol": 354, "their_relaxation_afterwards_kJ_per_mol": {"the rest": 0, "the ligand": -20}}, "ceilings_on_the_rate": {"method": "A rough ceiling, as no path was searched: the equilibrium constant, times the rate at which the two products would rejoin if every collision of hard spheres 5 Å across did so, and at most kT/h. A barrier to rejoining, a change of spin or the need to line up makes the real rate lower, perhaps by powers of ten. It's the forward rate alone, in the high-pressure limit, so a small molecule at a reactor's pressure can be far slower, and a surface far faster. The rates aren't checked against measurements, and an error of 10 kJ/mol changes one 8-fold at 300 °C. The methods share their entropies, whose error can be tenfold too, and isn't in the spread.", "200 °C": {"log10_of_the_rate_per_s": {"ωB97M-V": -16.7, "PBE0-D3(BJ)": -14.3, "r²SCAN-D4": -13.7, "ωB97M(2)": -15.2, "CCSD(T)": -16.2}, "spread_across_methods_in_powers_of_ten": 3.0, "in_ωB97M-V": {"set_by": "the products' parting", "ΔH_kJ_per_mol": 343, "log10_of_the_prefactor_of_exp(−ΔH/RT)_per_s": 21.2}}, "300 °C": {"log10_of_the_rate_per_s": {"ωB97M-V": -10.0, "PBE0-D3(BJ)": -8.1, "r²SCAN-D4": -7.6, "ωB97M(2)": -8.7, "CCSD(T)": -9.6}, "spread_across_methods_in_powers_of_ten": 2.5, "in_ωB97M-V": {"set_by": "the products' parting", "ΔH_kJ_per_mol": 342, "log10_of_the_prefactor_of_exp(−ΔH/RT)_per_s": 21.2}}, "400 °C": {"log10_of_the_rate_per_s": {"ωB97M-V": -5.3, "PBE0-D3(BJ)": -3.7, "r²SCAN-D4": -3.2, "ωB97M(2)": -4.2, "CCSD(T)": -5.0}, "spread_across_methods_in_powers_of_ten": 2.1, "in_ωB97M-V": {"set_by": "the products' parting", "ΔH_kJ_per_mol": 341, "log10_of_the_prefactor_of_exp(−ΔH/RT)_per_s": 21.1}}}, "species": [{"species": "Mg(iPrCp)2", "name": "bis(isopropylcyclopentadienyl)magnesium", "formula": "C16H22Mg", "spin": "singlet", "starts_relaxed": {"by the learned potential": 32, "by DFT, until clearly higher": 2}, "in_PBE0-D3(BJ)": {"bonds_to_the_centre": [{"ligand": "iPrCp", "count": 2, "binds": "by 5 of its 5 possible donor atoms", "distances_Å": {"Mg–C": [2.314, 2.317, 2.318, 2.322, 2.337]}, "sum_of_those_bonds'_orders": 0.31, "ligand's_intrinsic_charge_e": -0.89}], "angles_degrees": {"iPrCp–Mg–iPrCp": [178]}, "centre's_charge_e": {"intrinsic": 1.79, "Bader": 1.71}, "dipole_moment_D": 0.46, "highest_filled_level_eV": -6.05, "orbital_gap_eV": 5.79, "zero_point_energy_kJ_per_mol": 883.0, "entropy_at_298_K_J_per_mol_K": 558, "strongest_harmonic_infrared_bands_[cm⁻¹,km/mol]": [[779, 299], [845, 116], [3042, 110], [3118, 113], [3124, 107]], "atoms_Å": "Mg 0.000 0.000 0.000; C -0.091 -1.862 -1.377; C -0.205 -2.327 -0.043; C 0.702 -3.296 0.660; C 2.169 -3.093 0.306; C 0.274 -4.734 0.369; C -1.403 -1.786 0.485; C -2.026 -1.000 -0.514; C -1.214 -1.048 -1.668; H 0.707 -2.098 -2.065; H 0.589 -3.130 1.737; H 2.802 -3.785 0.864; H 2.343 -3.273 -0.758; H 2.498 -2.076 0.529; H -0.769 -4.896 0.645; H 0.374 -4.951 -0.698; H 0.892 -5.446 0.921; H -1.783 -1.964 1.481; H -2.958 -0.464 -0.413; H -1.412 -0.554 -2.608; C 0.232 1.709 1.548; C 1.407 0.920 1.623; C 1.938 0.196 2.827; C 0.836 -0.435 3.667; C 2.793 1.134 3.679; C 2.054 1.018 0.367; C 1.291 1.865 -0.473; C 0.163 2.293 0.259; H -0.484 1.858 2.343; H 2.590 -0.608 2.466; H 0.170 0.328 4.076; H 0.230 -1.127 3.079; H 1.259 -0.986 4.510; H 2.184 1.954 4.068; H 3.601 1.570 3.091; H 3.231 0.602 4.527; H 2.987 0.537 0.105; H 1.532 2.135 -1.491; H -0.614 2.953 -0.097"}}, {"species": "Mg(iPrCp)", "name": "(isopropylcyclopentadienyl)magnesium", "formula": "C8H11Mg", "spin": "doublet", "⟨S²⟩_in_ωB97M-V": 0.75, "starts_relaxed": {"by the learned potential": 32, "by DFT, until clearly higher": 2}, "in_PBE0-D3(BJ)": {"bonds_to_the_centre": [{"ligand": "iPrCp", "count": 1, "binds": "by 5 of its 5 possible donor atoms", "distances_Å": {"Mg–C": [2.34, 2.341, 2.344, 2.344, 2.361]}, "sum_of_those_bonds'_orders": 0.27, "ligand's_intrinsic_charge_e": -0.95}], "centre's_charge_e": {"intrinsic": 0.95, "Bader": 0.89}, "centre's_intrinsic_spin_population": 0.94, "dipole_moment_D": 0.41, "highest_filled_level_eV": -4.83, "orbital_gap_eV": 2.93, "zero_point_energy_kJ_per_mol": 440.9, "entropy_at_298_K_J_per_mol_K": 400, "strongest_harmonic_infrared_bands_[cm⁻¹,km/mol]": [[788, 126], [848, 50], [3036, 37], [3111, 38], [3120, 60]], "atoms_Å": "Mg 0.000 0.000 0.000; C 0.160 1.569 1.734; C 0.214 2.294 0.517; C 1.316 3.201 0.050; C 1.173 4.581 0.692; C 2.704 2.630 0.314; C -1.028 2.102 -0.136; C -1.844 1.276 0.673; C -1.108 0.946 1.831; H 0.941 1.522 2.479; H 1.200 3.324 -1.032; H 1.288 4.511 1.776; H 0.190 5.008 0.488; H 1.933 5.269 0.313; H 2.838 1.662 -0.175; H 3.478 3.306 -0.055; H 2.873 2.491 1.384; H -1.310 2.542 -1.082; H -2.853 0.962 0.449; H -1.453 0.336 2.653"}}, {"species": "iPrCp", "name": "isopropylcyclopentadienyl radical", "formula": "C8H11", "smiles": "CC(C)C1=CC=C[CH]1", "spin": "doublet", "⟨S²⟩_in_ωB97M-V": 0.766}], "run_times": ["search over shapes, conformers and spins, with the learned potential OrbMol-v2, 3 runs (19 to 39 atoms): 40 to 363 s each on 4 vCPUs (AMD EPYC).", "PBE0-D3(BJ) relaxations and vibrations, in the DFT code (39 atoms): 575 s on 16 vCPUs (AMD EPYC).", "single points in four functionals, with PBE0's charges and bond orders, in the DFT code (39 atoms): 301 s on 16 vCPUs (AMD EPYC).", "PBE0-D3(BJ) relaxations and vibrations, in the DFT code, 2 runs (19 to 20 atoms): 66 to 233 s each on 8 vCPUs (AMD EPYC).", "single points in four functionals, with PBE0's charges and bond orders, in the DFT code, 2 runs (19 to 20 atoms): 61 to 147 s each on 8 vCPUs (AMD EPYC).", "CCSD(T) in a triple-zeta basis, and MP2 in a quadruple-zeta one, in the DFT code, 2 runs (20 to 39 atoms): 51 to 161 s each on one H200.", "CCSD(T) in a triple-zeta basis, and MP2 in a quadruple-zeta one, in the DFT code, in which at least one calculation stopped for want of memory (19 atoms): 153 s on 16 vCPUs (AMD EPYC).", "CCSD(T) in a triple-zeta basis, and MP2 in a quadruple-zeta one, in the DFT code (19 atoms): 523 s on 32 vCPUs (AMD EPYC).", "PBE0-D3(BJ) single points of the two unrelaxed fragments, in the DFT code (19 atoms): 16 s on 16 vCPUs (AMD EPYC)."]}